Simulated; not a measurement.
{"formula": "Ca3MgFe2(CO3)6", "space_group": "P-1", "property": "phonon spectrum", "method": {"name": "harmonic phonons by finite displacements in r²SCAN+U", "program": "The DFT code for the forces and phonopy 4.13 for the interpolation, with our own scripts for the force constants and sums", "known_error": "In our tests of r²SCAN on magnetic insulators, mostly with a U, the highest optical frequency at Γ, without any longitudinal shift, was typically 1% from the measured one and at worst 35% (17 crystals), and the entropy, which lacks the spins' part, up to 22% too low (4)."}, "notes": ["The force constants are from frozen waves at 8 distinct wavevectors, on a superlattice that is at least 9 Å across.", "The LO–TO splitting is from Born charges and ε∞ found by perturbation theory with PBEsol+U, on the crystal as relaxed in PBEsol+U, with a U of 3.5 eV on Fe, so the longitudinal modes and the highest frequency are less sure than the rest.", "The optical frequencies at Γ are without the shift of the longitudinal modes.", "The sums over the modes are given whether or not the crystal survives to each temperature, and leave out anharmonicity, thermal expansion and the spins' part.", "But for a few atoms, the crystal's cell is nearly 3 copies of a smaller one.", "The smaller cell's bands and phonon branches are folded into this one's zone, so a gap may be direct, or a state or mode lie at Γ, only by that folding.", "An instability between the calculated wavevectors could be missed, as could a weak one to a uniform strain.", "The Debye temperature is that of a Debye spectrum with the same mean frequency, and can lie far from the usual one, which rests on the sound waves.", "The dispersion's lines are in the reciprocal axes of the conventional cell, and run from Γ up to the wave that doubles the primitive cell. A point with * is interpolated, which is least sure for the lowest branches, and can make a real mode imaginary. At ζ = 0 the longitudinal modes have their shift for that direction. On a superlattice under 10 Å across, a low mode with * can be off by half or more, as one was in our test of HfVGe. Here the interpolation may well make the lowest modes too soft.", "Wavevectors q are in the reciprocal axes of the conventional cell.", "The remaining notes are on the crystal's structure and ground state.", "In our tests on oxides, the gap in r²SCAN with a U missed measured ones by 0.5 eV on average, and was about as often too wide as too narrow.", "r²SCAN+U can choose the wrong magnetic order, or give one to a crystal that really has none.", "With a U, an order of the d orbitals can distort a crystal far more than it really does."], "caution": "Some of these results are doubtful; see the notes after them.", "structure": {"cell": {"a": 4.811, "b": 4.83, "c": 16.095, "alpha": 90.37, "beta": 90.38, "gamma": 119.43}, "sites": [["Ca", "1a", 0, 0, 0], ["Ca", "2i", 0.3283, 0.6633, 0.3364], ["Mg", "1b", 0, 0, 0.5], ["Fe", "2i", 0.3361, 0.6682, 0.832], ["C", "2i", 0.0057, 0.0015, 0.7542], ["C", "2i", 0.3341, 0.6657, 0.09], ["C", "2i", 0.3366, 0.6687, 0.575], ["O", "2i", 0.0298, 0.7467, 0.7545], ["O", "2i", 0.0571, 0.6423, 0.0884], ["O", "2i", 0.0923, 0.3882, 0.5762], ["O", "2i", 0.2592, 0.275, 0.7527], ["O", "2i", 0.2705, 0.0201, 0.2477], ["O", "2i", 0.2988, 0.9143, 0.5762], ["O", "2i", 0.3603, 0.412, 0.09], ["O", "2i", 0.3804, 0.2955, 0.4242], ["O", "2i", 0.4136, 0.0601, 0.9115]], "relaxed_in": "r²SCAN+U (U = 2.5 eV on Fe)", "starting_structure": "a calculated one from the Materials Project"}, "values": {"has_imaginary_modes": false, "highest_frequency_cm-1": 1572, "optical_frequencies_at_gamma_cm-1": [70, 71, 72, 74, 115, 120, 125, 128, 133, 134, 138, 142, 150, 160, 161, 172, 172, 176, 181, 194, 200, 204, 206, 208, 211, 215, 217, 223, 230, 248, 258, 261, 280, 283, 294, 296, 297, 298, 300, 301, 303, 317, 318, 333, 351, 352, 359, 368, 395, 403, 428, 691, 691, 714, 714, 717, 717, 720, 723, 723, 723, 724, 726, 855, 861, 864, 866, 874, 878, 1094, 1094, 1095, 1096, 1104, 1104, 1387, 1393, 1398, 1408, 1427, 1427, 1427, 1442, 1442, 1447, 1449, 1449], "highest_longitudinal_frequency_at_gamma_cm-1": 1572, "frequencies_at_zone_boundary_cm-1": {"q = (0, 0, 1/2)": [36, 37, 37, 38, 60, 63, 96, 98, 110, 116, 131, 141, 143, 148, 155, 159, 160, 172, 172, 176, 180, 184, 188, 192, 204, 208, 212, 213, 214, 217, 222, 223, 256, 258, 261, 280, 284, 293, 296, 297, 298, 300, 301, 303, 317, 318, 352, 353, 359, 366, 391, 401, 412, 442, 691, 691, 714, 714, 717, 717, 720, 723, 723, 723, 724, 726, 861, 863, 867, 869, 874, 882, 1094, 1094, 1095, 1096, 1104, 1104, 1387, 1393, 1398, 1408, 1427, 1427, 1427, 1442, 1442, 1447, 1449, 1449], "q = (0, 1/2, 0)": [70, 78, 90, 103, 106, 112, 117, 126, 131, 132, 138, 150, 156, 157, 166, 167, 173, 174, 177, 178, 187, 190, 195, 200, 206, 208, 214, 220, 228, 237, 240, 243, 252, 260, 270, 272, 292, 294, 299, 300, 308, 312, 313, 319, 326, 330, 332, 335, 340, 344, 346, 351, 361, 389, 709, 709, 709, 713, 713, 713, 715, 715, 716, 718, 722, 725, 852, 852, 858, 858, 866, 867, 1092, 1092, 1095, 1095, 1101, 1103, 1388, 1390, 1433, 1439, 1454, 1469, 1471, 1481, 1489, 1529, 1530, 1546], "q = (1/2, 1/2, 0)": [71, 86, 89, 105, 106, 124, 125, 126, 131, 140, 144, 150, 158, 162, 172, 172, 173, 177, 178, 182, 187, 191, 198, 203, 206, 209, 221, 222, 229, 236, 238, 245, 254, 263, 277, 278, 297, 298, 304, 306, 308, 312, 315, 317, 325, 331, 332, 337, 341, 342, 343, 353, 365, 382, 698, 698, 705, 705, 706, 710, 716, 718, 720, 722, 725, 727, 855, 855, 858, 858, 866, 867, 1091, 1092, 1093, 1094, 1101, 1103, 1422, 1427, 1433, 1438, 1449, 1469, 1484, 1484, 1490, 1526, 1527, 1546], "q = (1/2, 0, 0)": [77, 89, 90, 110, 111, 125, 127, 131, 133, 141, 143, 145, 154, 156, 160, 166, 173, 173, 180, 182, 185, 195, 199, 200, 204, 208, 209, 219, 230, 236, 241, 247, 252, 264, 265, 271, 292, 293, 305, 307, 309, 311, 313, 317, 319, 327, 330, 338, 341, 343, 345, 355, 359, 388, 700, 701, 706, 707, 709, 713, 718, 718, 721, 721, 723, 724, 852, 853, 857, 858, 866, 867, 1092, 1092, 1094, 1094, 1101, 1103, 1408, 1412, 1432, 1441, 1443, 1462, 1480, 1490, 1493, 1538, 1539, 1547], "q = (0, 1/2, 1/2)": [79, 85, 87, 92, 104, 108, 113, 121, 132, 143, 147, 150, 155, 158, 163, 167, 168, 170, 178, 180, 187, 191, 199, 202, 204, 207, 214, 218, 229, 230, 239, 246, 255, 260, 267, 281, 282, 293, 299, 303, 309, 309, 316, 317, 326, 330, 333, 336, 340, 341, 347, 351, 361, 389, 709, 709, 709, 713, 713, 713, 715, 716, 716, 718, 722, 725, 852, 852, 858, 858, 866, 867, 1092, 1092, 1095, 1095, 1101, 1103, 1388, 1390, 1435, 1440, 1449, 1464, 1476, 1480, 1496, 1524, 1532, 1546], "q = (1/2, 1/2, 1/2)": [82, 83, 89, 103, 106, 112, 118, 130, 133, 146, 151, 152, 160, 162, 164, 173, 174, 175, 176, 183, 186, 188, 199, 206, 208, 212, 218, 222, 225, 231, 243, 243, 254, 267, 274, 287, 287, 298, 304, 307, 309, 311, 315, 319, 324, 329, 334, 336, 341, 343, 343, 353, 365, 382, 698, 698, 705, 705, 706, 710, 716, 718, 720, 723, 725, 727, 855, 855, 858, 858, 866, 867, 1091, 1092, 1093, 1094, 1101, 1103, 1422, 1425, 1438, 1439, 1446, 1469, 1476, 1483, 1502, 1518, 1529, 1546], "q = (1/2, 0, 1/2)": [87, 89, 93, 103, 109, 109, 124, 133, 137, 144, 148, 151, 155, 158, 158, 170, 170, 171, 176, 179, 188, 194, 198, 205, 205, 208, 213, 216, 227, 234, 239, 243, 255, 263, 269, 277, 282, 298, 302, 306, 310, 310, 315, 317, 320, 325, 333, 335, 341, 344, 344, 355, 359, 387, 700, 701, 706, 707, 709, 713, 718, 718, 720, 722, 722, 724, 852, 853, 857, 858, 866, 867, 1092, 1092, 1094, 1094, 1101, 1103, 1408, 1412, 1434, 1437, 1445, 1471, 1471, 1479, 1507, 1534, 1539, 1547]}, "dispersion_cm-1": {"(ζ, 0, 0)": {"ζ = 0": [0, 0, 0, 70, 71, 72, 74, 115, 120, 125, 128, 133, 134, 139, 144, 159, 161, 165, 172, 172, 176, 181, 194, 200, 204, 206, 208, 212, 215, 223, 225, 230, 248, 258, 266, 281, 283, 296, 296, 298, 298, 301, 301, 303, 317, 332, 339, 351, 355, 368, 395, 403, 411, 428, 691, 691, 714, 714, 717, 718, 720, 723, 723, 723, 724, 726, 855, 861, 864, 866, 874, 878, 1094, 1094, 1095, 1096, 1104, 1104, 1387, 1393, 1398, 1408, 1427, 1427, 1442, 1442, 1447, 1449, 1449, 1572], "ζ = 1/4*": [47, 60, 78, 81, 82, 103, 116, 123, 129, 133, 138, 142, 145, 147, 152, 157, 159, 178, 181, 184, 189, 191, 195, 196, 203, 206, 214, 221, 223, 230, 233, 233, 242, 262, 269, 282, 289, 291, 298, 303, 305, 308, 309, 314, 317, 323, 340, 346, 348, 357, 363, 369, 377, 408, 701, 702, 710, 712, 712, 713, 715, 720, 720, 722, 722, 723, 854, 857, 859, 860, 868, 869, 1092, 1093, 1093, 1095, 1102, 1103, 1398, 1404, 1415, 1425, 1439, 1450, 1464, 1468, 1477, 1504, 1519, 1563], "ζ = 1/2": [77, 89, 90, 110, 111, 125, 127, 131, 133, 141, 143, 145, 154, 156, 160, 166, 173, 173, 180, 182, 185, 195, 199, 200, 204, 208, 209, 219, 230, 236, 241, 247, 252, 264, 265, 271, 292, 293, 305, 307, 309, 311, 313, 317, 319, 327, 330, 338, 341, 343, 345, 355, 359, 388, 700, 701, 706, 707, 709, 713, 718, 718, 721, 721, 723, 724, 852, 853, 857, 858, 866, 867, 1092, 1092, 1094, 1094, 1101, 1103, 1408, 1412, 1432, 1441, 1443, 1462, 1480, 1490, 1493, 1538, 1539, 1547]}, "(0, ζ, 0)": {"ζ = 0": [0, 0, 0, 70, 71, 72, 74, 115, 120, 127, 128, 133, 134, 140, 144, 156, 161, 161, 172, 172, 176, 181, 194, 200, 204, 206, 208, 212, 215, 223, 223, 230, 248, 259, 263, 281, 283, 295, 296, 298, 298, 301, 303, 317, 317, 329, 333, 351, 359, 368, 395, 403, 408, 428, 691, 691, 714, 714, 717, 717, 720, 723, 723, 723, 724, 727, 855, 861, 864, 866, 874, 878, 1094, 1094, 1095, 1096, 1104, 1104, 1387, 1393, 1408, 1417, 1427, 1427, 1438, 1442, 1447, 1449, 1449, 1557], "ζ = 1/4*": [49, 61, 75, 81, 87, 106, 120, 124, 128, 131, 138, 140, 145, 148, 151, 154, 157, 176, 178, 180, 187, 190, 191, 197, 201, 210, 212, 216, 221, 225, 230, 233, 242, 260, 270, 280, 294, 296, 300, 301, 303, 310, 315, 317, 322, 326, 333, 339, 348, 357, 365, 373, 377, 408, 700, 702, 712, 712, 715, 716, 717, 718, 720, 720, 723, 724, 854, 857, 859, 860, 868, 869, 1091, 1092, 1095, 1096, 1102, 1103, 1391, 1395, 1424, 1434, 1440, 1454, 1460, 1466, 1473, 1492, 1511, 1552], "ζ = 1/2": [70, 78, 90, 103, 106, 112, 117, 126, 131, 132, 138, 150, 156, 157, 166, 167, 173, 174, 177, 178, 187, 190, 195, 200, 206, 208, 214, 220, 228, 237, 240, 243, 252, 260, 270, 272, 292, 294, 299, 300, 308, 312, 313, 319, 326, 330, 332, 335, 340, 344, 346, 351, 361, 389, 709, 709, 709, 713, 713, 713, 715, 715, 716, 718, 722, 725, 852, 852, 858, 858, 866, 867, 1092, 1092, 1095, 1095, 1101, 1103, 1388, 1390, 1433, 1439, 1454, 1469, 1471, 1481, 1489, 1529, 1530, 1546]}, "(0, 0, ζ)": {"ζ = 0": [0, 0, 0, 70, 71, 72, 74, 115, 121, 125, 128, 133, 134, 138, 147, 159, 161, 172, 172, 176, 181, 183, 194, 201, 204, 206, 208, 212, 215, 217, 223, 230, 248, 258, 261, 281, 283, 295, 296, 297, 298, 300, 301, 303, 317, 318, 351, 352, 359, 368, 390, 403, 411, 441, 691, 691, 714, 714, 717, 717, 720, 723, 723, 723, 723, 726, 861, 863, 866, 868, 874, 881, 1094, 1094, 1095, 1096, 1104, 1104, 1387, 1393, 1398, 1408, 1427, 1427, 1427, 1442, 1442, 1447, 1449, 1449], "ζ = 1/4*": [18, 19, 31, 54, 56, 87, 89, 91, 118, 123, 130, 139, 141, 142, 147, 159, 161, 171, 173, 176, 180, 184, 193, 195, 204, 207, 210, 212, 215, 217, 223, 226, 252, 258, 261, 280, 283, 294, 296, 297, 298, 300, 301, 303, 317, 318, 352, 352, 359, 367, 390, 402, 411, 442, 691, 691, 714, 714, 717, 717, 720, 723, 723, 723, 723, 726, 861, 863, 867, 869, 874, 882, 1094, 1094, 1095, 1096, 1104, 1104, 1387, 1393, 1398, 1408, 1427, 1427, 1427, 1442, 1442, 1447, 1449, 1449], "ζ = 1/2": [36, 37, 37, 38, 60, 63, 96, 98, 110, 116, 131, 141, 143, 148, 155, 159, 160, 172, 172, 176, 180, 184, 188, 192, 204, 208, 212, 213, 214, 217, 222, 223, 256, 258, 261, 280, 284, 293, 296, 297, 298, 300, 301, 303, 317, 318, 352, 353, 359, 366, 391, 401, 412, 442, 691, 691, 714, 714, 717, 717, 720, 723, 723, 723, 724, 726, 861, 863, 867, 869, 874, 882, 1094, 1094, 1095, 1096, 1104, 1104, 1387, 1393, 1398, 1408, 1427, 1427, 1427, 1442, 1442, 1447, 1449, 1449]}}, "density_of_states": {"bin_width_cm-1": 100, "percent_of_modes": [4, 21, 18, 16, 0, 0, 1, 12, 7, 0, 4, 2, 0, 1, 10, 3]}, "mean_frequency_cm-1": 557, "mean_frequency_by_element_cm-1": {"Ca": 209, "Mg": 315, "Fe": 198, "C": 1014, "O": 515}, "debye_temperature_of_the_mean_frequency_K": 1068, "widest_gap_cm-1": 283, "branch_groups": [{"branches": 54, "range_cm-1": [0, 442], "kinetic_energy_percent": {"O": 60, "Ca": 17, "Fe": 11}}, {"branches": 12, "range_cm-1": [691, 727], "kinetic_energy_percent": {"O": 92}}, {"branches": 6, "range_cm-1": [852, 882], "kinetic_energy_percent": {"C": 77, "O": 23}}, {"branches": 6, "range_cm-1": [1090, 1104], "kinetic_energy_percent": {"O": 100}}, {"branches": 12, "range_cm-1": [1387, 1572], "kinetic_energy_percent": {"C": 73, "O": 27}}], "zero_point_energy_meV_per_atom": 103.5, "vibrational_free_energy_meV_per_atom": {"50 K": 103, "100 K": 102, "200 K": 94, "298 K": 80, "600 K": 7, "1000 K": -139}, "vibrational_entropy_J_per_K_mol_atoms": {"50 K": 0.9, "100 K": 4.1, "200 K": 10.9, "298 K": 16.5, "600 K": 29.3, "1000 K": 40.5}, "isochoric_heat_capacity_J_per_K_mol_atoms": {"50 K": 2.4, "100 K": 7.1, "200 K": 12.6, "298 K": 15.6, "600 K": 20.6, "1000 K": 23.0}, "isochoric_specific_heat_at_298_K_J_per_g_K": 0.76, "mean_on_site_force_constant_N_per_m": {"Ca": 125, "Mg": 158, "Fe": 157, "C": 900, "O": 397}, "rms_displacement_along_one_axis_at_298_K_Å": null, "rms_displacement_along_one_axis_at_0_K_Å": null, "rms_displacement_by_axis_at_298_K_Å": null}, "ground_state": {"method": "r²SCAN+U", "program": "dft", "energy_above_hull_meV_per_atom": 1, "magnetic_order": "antiferromagnetic"}, "notes_on_the_results": {"notes": ["No mode is imaginary at the wavevectors that were calculated. Between them the interpolation dips to 4i cm⁻¹ in a few modes, which is probably its own error.", "The zone's boundary is listed only where a wave doubles the cell. The softest mode there has 45% of its kinetic energy on O, 26% on Fe, 18% on Ca and 11% on C, and moves the atoms mostly along a.", "The displacements are unsettled and may be far off, and the sums at 50 to 200 K are less sure than the rest, since they rest on the longest waves, which the interpolation makes too soft.", "The forces are those of its calculated antiferromagnetic order at 0 K.", "Its d or f orbitals are ordered, and how its modes split depends on which of their states the search found.", "The remaining notes are on the crystal's structure and ground state.", "The crystal's relaxation began in space group P-3 with 30 atoms in the primitive cell, and didn't keep that symmetry."]}, "run_times": {"this_property": ["r²SCAN+U single point, 423 runs (spin-polarised): from 51 s (60 atoms, 36 k-points) to 7.2 min (120 atoms, 18 k-points) on 16 vCPUs, summing to 19 h.", "PBEsol+U single point, 3 runs (60 atoms, spin-polarised): from 22 s (20 k-points) to 59 s (64 k-points) on 16 vCPUs (AMD EPYC), summing to 1.9 min.", "PBEsol+U search for the lowest filling of the orbitals (60 atoms, 6 k-points, spin-polarised, light settings): 76 s on 16 vCPUs (AMD EPYC).", "PBEsol+U relaxation (60 atoms, 20 k-points, spin-polarised, 6 steps): 80 s on 16 vCPUs (AMD EPYC).", "PBEsol+U single point with band energies, 2 runs (60 atoms, 64 k-points, spin-polarised): 57 s (bands at 15 k-points) and 92 s (bands at 53 k-points) on 16 vCPUs (AMD EPYC).", "PBEsol+U DFPT permittivity and Born charges with their ground state (60 atoms, 20 k-points, spin-polarised): 26 min on 16 vCPUs (AMD EPYC).", "phonopy, phonon spectrum and thermal properties from given force constants (30 atoms): 16 s on 4 vCPUs (AMD EPYC).", "phonopy, phonon density of states from given force constants (30 atoms): 5 s on 4 vCPUs (AMD EPYC).", "phonopy, phonon dispersion from given force constants (30 atoms): 2 s on 4 vCPUs (AMD EPYC).", "Together these used 321 vCPU-hours."]}}